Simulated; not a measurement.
{"title": "B(C₂H₅)₃(g) → B(C₂H₅)₂* + C₂H₅*, at two bonded surface atoms (bare In and bare N) on InN(10-10)", "sort": "dissociative adsorption", "process": "epitaxy on InN from the vapour, or its doping, pretreatment or contamination", "equation": "B(C₂H₅)₃(g) → B(C₂H₅)₂* + C₂H₅*", "surface": "InN(10-10): the unreconstructed m-plane. It is clean. The site is two bonded surface atoms (In and N), which are bare. In the equation, * marks a group on the surface.", "molecules": ["triethylborane"], "series": [{"series": "dissociative adsorption, as the reaction changes (crystal: InN; face: (10-10); cover of the other sites: none; at two bonded surface atoms (bare In and bare N))", "what_changes": "the reaction", "here": "B(C₂H₅)₃(g) → B(C₂H₅)₂* + C₂H₅*"}, {"series": "dissociative adsorption, as the crystal changes (reaction: B(C₂H₅)₃(g) → B(C₂H₅)₂* + C₂H₅*; face: (10-10); cover of the other sites: none; site: two bonded surface atoms)", "what_changes": "the crystal", "here": "InN, at two bonded surface atoms (bare In and bare N)"}, {"series": "dissociative adsorption, as the face changes (reaction: B(C₂H₅)₃(g) → B(C₂H₅)₂* + C₂H₅*; crystal: InN; cover of the other sites: none)", "what_changes": "the face", "here": "(10-10), at two bonded surface atoms (bare In and bare N)"}], "method": {"slab": "The slab has 6 atomic layers, and was built at the bulk's r²SCAN+rVV10 lattice constants. Its lowest two layers are held, as is the underside's ending of H. The top's reconstruction and cover were chosen, and weren't tested against others. For this record DFT relaxed all but the 48 held atoms of the slab's 112 (In₄₈N₄₈H₁₆), in a periodic cell of 14.15 by 11.41 Å at 90° (1.61 nm²) that is 25 Å high.", "dft": "Plane-wave PAW DFT in our DFT code, with a cutoff of 510 eV (around which the plane waves fade out), a 2×2 mesh of k-points shifted from Γ by 0.5 and 0.5 of a step, Gaussian smearing of 0.02 eV and a dipole correction. Each gas is one molecule in a box, at the same cutoff. Structures were converged on r²SCAN+rVV10's own forces, to 0.03 eV/Å unless a doubt says otherwise, by our optimiser, in which a learned potential only chooses the next point. Each energy is then a single point with a search for lower electronic states, magnetic ones included. The values in HSE06-D3(BJ), rev-vdW-DF2 and RPBE are such single points on r²SCAN+rVV10's structures, and not those methods' own minima or saddles. RPBE has no dispersion term, so can put a state that dispersion binds, as it does a large adsorbed molecule, far too high.", "search": "Paths were searched with the potential PET-MAD (PET-MAD-S 1.6, learned from r²SCAN without spin), with D3(BJ) added. From 2 choices of reacting atoms it relaxed 135 poses with the bonds half made, tried to climb from 17 of them to saddles, and drove the bonds from 10 other starts, and found 20 paths, repeats included. The choices were of these sorts: B(C₂H₅)₂ goes to the In atom and C₂H₅ to the N atom; B(C₂H₅)₂ goes to the N atom and C₂H₅ to the In atom. 3 of the lowest paths were then tried in DFT. The record gives one that runs downhill from the gas if there is one, and otherwise the lowest, preferring those without side reactions. Each saddle has a negative curvature in DFT, and was followed down on both sides. A lower path, or another reaction altogether, may exist. Any barrier between the gas and the path's start wasn't searched for in DFT.", "zero_point_terms": "They are harmonic, from the vibrations of 20 atoms at and around the reacting bonds, with all the others held. Each is for r²SCAN+rVV10's own states, and needn't suit a method whose value is between others. None is given for a value whose free molecule isn't wholly among those atoms.", "warnings": "The optimiser's points go through the program's interface for dynamics, which can warn of a trajectory's energy whenever the search jumps to an unrelated structure. A real change of electronic state at a given structure shows against its single point, and is then listed as a doubt."}, "known_errors": ["This sort of step missed our check against measurements. Against 3 measured activation energies of hydrides' and HCl's sticking on Si(001) and Ge(001), with zero-point terms added and the lowest of our mechanisms for each, r²SCAN+rVV10 was off by 0.33 eV on average (98% of their mean size), and too low in each. On the same structures the error was 0.26 eV (77%) in HSE06-D3(BJ), 0.21 eV (62%) in rev-vdW-DF2, 0.19 eV (57%) in RPBE. An apparent activation energy of sticking is only a rough measure of the saddle's energy from the gas.", "In 94 random steps of this kind, a second search with two to four times the tries found a path more than 0.1 eV lower, or one with no barrier, in 6, where barriers averaged 1.0 eV. Six slower ones hadn't ended, and neither search can find a mechanism that wasn't among its routes.", "On our structures, mostly of non-metals, VASP's single points repeated 133 of r²SCAN+rVV10's barriers to 0.008 eV on average (1% of their mean size), and 159 reaction energies to 0.012 eV (1%). A finer k-mesh moved such values by under 0.01 eV on average (under 1%), and by 0.17 eV at most.", "Energies are electronic ones, extrapolated to no smearing, with no zero-point, thermal or entropy terms and no spin–orbit coupling. They hold for this slab and coverage, and the slab's size wasn't varied for this case."], "reacting_bonds": {"site_and_mechanism": "B(C₂H₅)₂ goes to the N atom and C₂H₅ to the In atom", "bonds_to_form": ["B113–N6", "C114–In2"], "bonds_to_break": ["B113–C114"]}, "outcome": "One saddle was found on the path.", "values": [{"quantity": "barrier", "definition": "The energy of the saddle less that of the adsorbed complex. The path itself starts 0.26 eV above the latter, and no barrier between those two was calculated.", "eV": {"r²SCAN+rVV10": 0.3, "HSE06-D3(BJ)": 0.26, "rev-vdW-DF2": 0.38, "RPBE": 0.38}, "agreement": "The slab's 3 methods with dispersion span 0.12 eV, or 40% of r²SCAN+rVV10's value.", "zero_point_term_to_add_eV": {"r²SCAN+rVV10": 0.01}}, {"quantity": "saddle's energy from the gas", "definition": "The energy of the saddle less that of the reactants apart. It's negative where the saddle lies below the gas's level.", "eV": {"r²SCAN+rVV10": -1.57, "HSE06-D3(BJ)": -1.75, "rev-vdW-DF2": -1.2, "RPBE": 0.36}, "agreement": "The slab's 3 methods with dispersion agree on the sign, and span 0.55 eV, or 35% of r²SCAN+rVV10's value. RPBE, without dispersion, has the opposite sign to r²SCAN+rVV10."}, {"quantity": "reverse barrier", "definition": "The energy of the saddle less that of the path's end.", "eV": {"r²SCAN+rVV10": 1.33, "HSE06-D3(BJ)": 1.35, "rev-vdW-DF2": 1.39, "RPBE": 1.61}, "agreement": "The slab's 3 methods with dispersion span 0.06 eV, or 5% of r²SCAN+rVV10's value.", "zero_point_term_to_add_eV": {"r²SCAN+rVV10": -0.02}}, {"quantity": "adsorption energy", "definition": "The energy of the adsorbed complex less that of the reactants apart. It's negative where the gas binds. In that state N6–B113 formed already, though none of the step's bonds has parted. Only places near the reacting sites were searched.", "eV": {"r²SCAN+rVV10": -1.88, "HSE06-D3(BJ)": -2.01, "rev-vdW-DF2": -1.58, "RPBE": -0.02}, "agreement": "The slab's 3 methods with dispersion agree on the sign, and span 0.43 eV, or 23% of r²SCAN+rVV10's value."}, {"quantity": "reaction energy", "definition": "The energy of the path's end less that of the reactants apart. It's negative where the step releases energy. The product is the minimum in which this path ends, and may not be the lowest.", "eV": {"r²SCAN+rVV10": -2.91, "HSE06-D3(BJ)": -3.1, "rev-vdW-DF2": -2.59, "RPBE": -1.25}, "agreement": "The slab's 3 methods with dispersion agree on the sign, and span 0.51 eV, or 18% of r²SCAN+rVV10's value. RPBE, without dispersion, has the same sign as r²SCAN+rVV10."}], "rate_constants": {"about": "log₁₀ of rates in s⁻¹ over one saddle at one site, by harmonic transition-state theory. Each takes its method's energies, and r²SCAN+rVV10's quantum vibrations of the atoms that the zero-point terms cover, with those under 50 cm⁻¹ raised to that. The spread is that of the methods with dispersion. It isn't the whole error, since tunnelling, other paths, anharmonic motion and the other atoms' entropy are left out. None is given where a barrier is too low for the theory, or from a molecule that the method binds by under 3kT. They haven't been checked against measurements, and aren't rates of growth or etching.", "tables": [{"of": "From the adsorbed complex over the saddle. The molecule can desorb instead, so this doesn't rank gases by how readily they react.", "rates": [{"celsius": 400, "log10_per_second": {"r²SCAN+rVV10": 10.2, "HSE06-D3(BJ)": 10.5, "rev-vdW-DF2": 9.6, "RPBE": null}, "spread_in_decades": 0.9}, {"celsius": 550, "log10_per_second": {"r²SCAN+rVV10": 10.7, "HSE06-D3(BJ)": 10.9, "rev-vdW-DF2": 10.2, "RPBE": null}, "spread_in_decades": 0.7}, {"celsius": 700, "log10_per_second": {"r²SCAN+rVV10": 11.0, "HSE06-D3(BJ)": 11.2, "rev-vdW-DF2": 10.6, "RPBE": null}, "spread_in_decades": 0.6}]}, {"of": "Backwards from the path's end over the saddle.", "rates": [{"celsius": 400, "log10_per_second": {"r²SCAN+rVV10": 2.2, "HSE06-D3(BJ)": 2.1, "rev-vdW-DF2": 1.8, "RPBE": 0.1}, "spread_in_decades": 0.4}, {"celsius": 550, "log10_per_second": {"r²SCAN+rVV10": 4.0, "HSE06-D3(BJ)": 3.9, "rev-vdW-DF2": 3.6, "RPBE": 2.3}, "spread_in_decades": 0.4}, {"celsius": 700, "log10_per_second": {"r²SCAN+rVV10": 5.2, "HSE06-D3(BJ)": 5.2, "rev-vdW-DF2": 4.9, "RPBE": 3.8}, "spread_in_decades": 0.3}]}]}, "states": {"about": "All of these are r²SCAN+rVV10's, unless a key names another method. An atom's number is its place in the cell, and a bonded neighbour is any atom within about 1.3 times the sum of the covalent radii, which at a saddle can be a mere contact. Energies count from the surface before the step, with any arriving gas far away. An imaginary wavenumber is from DFT's curvature along a direction that the optimiser's model gave, so its size is a lower limit. A slab's gap and edges are those of the whole thin slab at its k-points, surface states and underside included, so they aren't the material's own. Those points omit Γ, so they can overstate even the slab's gap, and serve only to compare states. Where a molecule has no bound empty level, its LUMO is a state of its box. The dipole is the whole cell's, and is positive where its positive end is on top.", "in_order": [{"state": "the surface before the step", "is": "a minimum", "bonded_neighbours_Å": {"In2": "N6 2.04, N23 2.12, N22 2.12", "N6": "In2 2.04, In27 2.10, In26 2.11"}, "bader_charges_e": {"In2": 1.42, "N6": -1.45}, "gap_eV": {"r²SCAN+rVV10": 1.18, "HSE06-D3(BJ)": 1.8}, "band_edges_from_the_vacuum_eV": {"r²SCAN+rVV10": {"highest_filled": -5.43, "lowest_empty": -4.24}, "HSE06-D3(BJ)": {"highest_filled": -5.75, "lowest_empty": -3.95}}, "dipole_e_Å": 0.51}, {"state": "the arriving gas", "is": "a molecule of BC₆H₁₅", "lengths_Å": {"B113–C114": 1.57}, "bonded_neighbours_Å": {"B113": "C128 1.57, C121 1.57, C114 1.57", "C114": "H119 1.09, H120 1.10, C115 1.54, B113 1.57"}, "bader_charges_e": {"B113": 2.05, "C114": -0.62}, "homo_lumo_gap_eV": {"r²SCAN+rVV10": 5.88, "HSE06-D3(BJ)": 6.75}}, {"state": "the adsorbed complex", "is": "a minimum off the path, the lowest that was found with the gas whole, which may lie at another site", "energy_eV": -1.88, "lengths_Å": {"B113–C114": 1.65, "B113–N6": 1.64, "H118–In2": 2.14}, "bonded_neighbours_Å": {"In2": "N6 2.10, N22 2.11, N23 2.11, H118 2.14", "N6": "B113 1.64, In2 2.10, In27 2.16, In26 2.18", "B113": "N6 1.64, C128 1.64, C121 1.65, C114 1.65", "C114": "H119 1.10, H120 1.10, C115 1.53, B113 1.65", "H118": "C115 1.12, In2 2.14"}, "bader_charges_e": {"In2": 1.52, "N6": -1.61, "B113": 2.02, "C114": -0.49, "H118": -0.13, "sum over the atoms from the gas": 0.0}, "gap_eV": {"r²SCAN+rVV10": 1.2, "HSE06-D3(BJ)": 1.83}, "dipole_e_Å": 0.54, "other_bonds_since_the_reactants": "In2–H118 and In10–H126 formed"}, {"state": "the path's start", "is": "a minimum", "energy_eV": -1.61, "lengths_Å": {"B113–N6": 1.66, "C114–In2": 2.6, "B113–C114": 1.72}}, {"state": "the saddle", "is": "a saddle", "energy_eV": -1.57, "lengths_Å": {"B113–N6": 1.61, "C114–In2": 2.4, "B113–C114": 1.92}, "angles_deg": {"C114–B113–N6": 114, "B113–C114–In2": 73}, "imaginary_wavenumber_per_cm": 185, "bonded_neighbours_Å": {"In2": "N23 2.11, N22 2.12, N6 2.12, C114 2.40", "N6": "B113 1.61, In2 2.12, In26 2.15, In27 2.15", "B113": "N6 1.61, C128 1.62, C121 1.63, C114 1.92", "C114": "H119 1.09, H120 1.11, C115 1.53, B113 1.92, In2 2.40"}, "bader_charges_e": {"In2": 1.57, "N6": -1.72, "B113": 1.98, "C114": -0.51, "sum over the atoms from the gas": 0.08}, "gap_eV": {"r²SCAN+rVV10": 1.19, "HSE06-D3(BJ)": 1.84}, "dipole_e_Å": 0.66}, {"state": "the path's end", "is": "a minimum", "energy_eV": -2.91, "lengths_Å": {"B113–N6": 1.45, "C114–In2": 2.18, "B113–C114": 3.62}, "bonded_neighbours_Å": {"In2": "C114 2.18, N22 2.18, N23 2.19, N6 2.27", "N6": "B113 1.45, In26 2.17, In27 2.19, In2 2.27", "B113": "N6 1.45, C128 1.59, C121 1.60", "C114": "H120 1.09, H119 1.09, C115 1.53, In2 2.18"}, "bader_charges_e": {"In2": 1.45, "N6": -1.84, "B113": 2.1, "C114": -0.31, "sum over the atoms from the gas": 0.36}, "gap_eV": {"r²SCAN+rVV10": 1.23, "HSE06-D3(BJ)": 1.86}, "dipole_e_Å": 0.68}]}, "structures": {"about": "Positions in Å of the reacting groups and the atoms that hold them, with the vacuum along +z. The slab is periodic in its plane, so two bonded atoms may be printed a cell apart. The minima and saddles are r²SCAN+rVV10's.", "the path's start": "In2 5.32 2.86 14.59; N6 5.32 4.93 14.93; N22 3.52 2.11 13.79; N23 7.10 2.12 13.74; In26 3.56 5.66 13.92; In27 7.07 5.67 13.90; B113 5.40 4.74 16.58; C114 6.00 3.21 17.08; C115 7.50 2.90 17.21; H116 8.11 3.79 17.06; H117 7.75 2.50 18.20; H118 7.82 2.09 16.53; H119 5.59 3.22 18.09; H120 5.48 2.28 16.74; C121 3.88 4.82 17.18; C122 3.74 4.84 18.70; H123 2.70 4.98 19.01; H124 4.08 3.91 19.17; H125 4.31 5.65 19.15; H126 3.35 5.69 16.78; H127 3.28 3.97 16.80; C128 6.35 5.91 17.21; C129 5.70 7.29 17.17; H130 6.40 8.13 17.14; H131 5.02 7.34 16.29; H132 5.03 7.46 18.01; H133 6.60 5.68 18.25; H134 7.32 5.93 16.69", "the saddle": "In2 5.34 2.83 14.67; N6 5.30 4.94 14.90; N22 3.54 2.12 13.81; N23 7.09 2.12 13.73; In26 3.55 5.66 13.90; In27 7.06 5.66 13.89; B113 5.34 4.68 16.49; C114 5.94 2.93 16.99; C115 7.43 2.61 17.17; H116 8.05 3.50 17.06; H117 7.65 2.20 18.17; H118 7.78 1.82 16.48; H119 5.54 3.20 17.97; H120 5.39 1.97 16.86; C121 3.86 4.72 17.15; C122 3.75 4.75 18.68; H123 2.72 4.84 19.01; H124 4.15 3.84 19.14; H125 4.31 5.59 19.10; H126 3.31 5.59 16.76; H127 3.25 3.87 16.79; C128 6.39 5.68 17.22; C129 5.86 7.12 17.22; H130 6.64 7.88 17.26; H131 5.26 7.27 16.30; H132 5.17 7.32 18.03; H133 6.58 5.39 18.26; H134 7.37 5.65 16.73", "the path's end": "In2 5.33 2.79 15.01; N6 5.28 5.06 14.92; N22 3.61 2.18 13.81; N23 7.03 2.16 13.79; In26 3.51 5.65 13.82; In27 7.11 5.62 13.84; B113 5.35 5.59 16.26; C114 5.55 2.06 17.05; C115 7.00 1.69 17.36; H116 7.68 2.54 17.24; H117 7.12 1.34 18.39; H118 7.35 0.87 16.72; H119 5.18 2.82 17.74; H120 4.91 1.18 17.13; C121 4.17 6.48 16.89; C122 3.88 6.22 18.37; H123 3.06 6.85 18.73; H124 3.58 5.18 18.53; H125 4.75 6.41 19.00; H126 4.47 7.54 16.79; H127 3.23 6.38 16.33; C128 6.62 5.39 17.19; C129 7.31 6.72 17.52; H130 8.18 6.58 18.17; H131 7.68 7.20 16.61; H132 6.64 7.43 18.01; H133 6.31 4.92 18.13; H134 7.37 4.73 16.74"}, "run_times": ["relaxations with the learned potential PET-MAD and D3(BJ) (112 atoms): 45 s on 8 vCPUs (AMD EPYC).", "search for the step's paths with the learned potential PET-MAD and D3(BJ) (134 atoms): 3,214 s on 16 vCPUs (AMD EPYC).", "r²SCAN+rVV10 relaxation in our DFT code, with the learned potential PET-MAD choosing the steps, 4 runs (112 to 134 atoms): 50 to 112 s each on 16 vCPUs (AMD EPYC).", "r²SCAN+rVV10 single point in our DFT code, with a search for lower electronic states, 7 runs (112 to 134 atoms): 121 to 189 s each on 16 vCPUs (AMD EPYC).", "r²SCAN+rVV10 relaxation of a molecule in our DFT code, with the learned potential PET-MAD choosing the steps (22 atoms): 72 s on 8 vCPUs (AMD EPYC).", "r²SCAN+rVV10 single point of a molecule in our DFT code, with a search for lower electronic states (22 atoms): 29 s on 8 vCPUs (AMD EPYC).", "r²SCAN+rVV10 search for saddles and their ends in our DFT code, with the learned potential PET-MAD choosing the steps (134 atoms): 1,294 s on 16 vCPUs (AMD EPYC).", "rev-vdW-DF2 single point of a molecule in our DFT code, with a search for lower electronic states (22 atoms): 21 s on 8 vCPUs (AMD EPYC).", "RPBE single point of a molecule in our DFT code, with a search for lower electronic states (22 atoms): 11 s on 8 vCPUs (AMD EPYC).", "HSE06-D3(BJ) single point of a molecule in our DFT code, with a search for lower electronic states (22 atoms): 25 s on 8 vCPUs (AMD EPYC).", "rev-vdW-DF2 single point in our DFT code, with a search for lower electronic states (112 atoms): 107 s on 16 vCPUs (AMD EPYC).", "RPBE single point in our DFT code, with a search for lower electronic states (112 atoms): 62 s on 16 vCPUs (AMD EPYC).", "HSE06-D3(BJ) single point in our DFT code, with a search for lower electronic states (112 atoms): 29 s on one H200.", "rev-vdW-DF2 single points on 3 structures in our DFT code, with a search for lower electronic states (134 atoms): 508 s on 16 vCPUs (AMD EPYC).", "RPBE single points on 3 structures in our DFT code, with a search for lower electronic states (134 atoms): 223 s on 16 vCPUs (AMD EPYC).", "HSE06-D3(BJ) single points on 3 structures in our DFT code, with a search for lower electronic states (134 atoms): 80 s on one H200.", "r²SCAN+rVV10 force constants by finite differences in our DFT code, 4 runs (112 to 134 atoms): 475 to 2,150 s each on 16 vCPUs (AMD EPYC).", "r²SCAN+rVV10 force constants by finite differences in our DFT code (22 atoms): 412 s on 8 vCPUs (AMD EPYC)."]}